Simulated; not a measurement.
{"formula": "Ca5MnS6", "space_group": "C2/m", "property": "altermagnetism and spin splitting", "method": {"name": "r²SCAN", "program": "dft", "known_error": "Its classing of a given order agreed with a second analysis for all 137 antiferromagnets in our tests, so it is as sure as the calculated order and structure."}, "notes": ["The remaining notes are on the crystal's structure and ground state.", "r²SCAN can choose the wrong magnetic order, or give one to a crystal that really has none."], "caution": "The crystal's structure or ground state is in some doubt; see the notes after the results.", "structure": {"cell": {"a": 6.878, "b": 11.918, "c": 6.876, "beta": 109.46}, "sites": [["Ca", "2a", 0, 0, 0], ["Ca", "4g", 0, 0.333, 0], ["Ca", "4h", 0, 0.1665, 0.5], ["Mn", "2d", 0, 0.5, 0.5], ["S", "4i", 0.2593, 0, 0.7417], ["S", "8j", 0.2425, 0.3387, 0.7438]], "relaxed_in": "r²SCAN", "starting_structure": "a calculated one from the Alexandria database"}, "values": {"is_altermagnet": false, "largest_spin_moment_within_a_sphere_μB": 4.5}, "ground_state": {"method": "r²SCAN", "program": "dft", "energy_above_hull_meV_per_atom": 38, "magnetic_order": "antiferromagnetic"}, "notes_on_the_results": {"notes": ["In the calculated order, spins are opposed in 1/4 of the Mn–Mn pairs at 6.88 Å and in all at 7.94 Å. The real crystal's pattern can be another.", "It isn't an altermagnet, since a translation takes one spin's atoms to the other's, which makes the two spins' bands the same at every k-point. None of the orders that were searched is one.", "The remaining notes are on the crystal's structure and ground state.", "Without a U, the gap in r²SCAN of a compound with moments on an open d shell can be several times too narrow."]}}